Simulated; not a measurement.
{"formula": "Ag2MgCl6", "space_group": "P2_1/c", "property": "band gap", "method": {"name": "HSE06, without phonons or spin–orbit coupling", "program": "dft", "known_error": "We have no test on such magnets, and in our tests on 44 magnetic insulators of 3d metals HSE06 missed the measured gap by 0.7 eV on average."}, "notes": ["Whether the gap is direct is judged in the zone of the magnetic cell, which is twice as large as the crystal's primitive cell and folds its bands.", "The remaining notes are on the crystal's structure and ground state.", "r²SCAN+rVV10 can choose the wrong magnetic order, or give one to a crystal that really has none."], "structure": {"cell": {"a": 6.336, "b": 5.877, "c": 12.303, "beta": 115.27}, "sites": [["Ag", "4e", 0.3257, 0.0113, 0.8267], ["Mg", "2a", 0, 0, 0], ["Cl", "4e", 0.0285, 0.252, 0.3483], ["Cl", "4e", 0.2961, 0.7395, 0.4822], ["Cl", "4e", 0.35, 0.2267, 0.1725]], "relaxed_in": "r²SCAN+rVV10", "starting_structure": "a calculated one from the Alexandria database"}, "values": {"band_gap_eV": 1.38, "gap_type": "direct", "least_direct_gap_eV": 1.38, "sizes_of_the_largest_moments_within_atomic_spheres_μB": {"Ag": 0.38, "Cl": 0.13}}, "ground_state": {"method": "r²SCAN+rVV10", "program": "dft", "energy_above_hull_meV_per_atom": 26, "band_gap_eV": 0.37, "magnetic_order": "antiferromagnetic"}, "run_times": {"this_property": ["HSE06 single point with band energies (36 atoms, 12 k-points, bands at 9 k-points, spin-polarised): 3.3 min on 32 vCPUs (Intel Xeon)."]}}